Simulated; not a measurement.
{"formula": "KNb3O6(SeO3)2", "space_group": "Pbcm", "property": "relaxed structure and formation energy", "method": {"name": "r²SCAN", "program": "dft", "known_error": "On oxides and halides in our tests, it missed measured formation enthalpies by 0.07 eV per atom and volumes by 1% on average. Its competing phases and elements may have used any of our builds. Put on one zero, their energies agreed within 0.13 meV per atom in nine of ten, but about one magnetic run in fifty ended in another state."}, "notes": ["A learned potential took the relaxation's first steps, and DFT finished it. No distortion of lower symmetry was looked for, except any that an order of spins or orbitals brings, so the crystal may be unstable against one.", "The hull is built from a list of measured and predicted phases of these elements, in the same method. Most of those were relaxed by a learned potential and then loosely by DFT, which in a few left the potential's cell as it was.", "In our tests the cohesive energies of 22 transition metals missed by 0.4 eV per atom on average, and a compound carries its elements' errors in proportion.", "A label such as Nb1 counts that element's sites, in the structure's order.", "The formation energy is relative to bcc K, bcc Nb, trigonal Se and O₂ molecules.", "Our list of phases has no other structure of this formula, so none was compared.", "The gap in r²SCAN is typically 20 to 30% too narrow, by our tests."], "structure": {"cell": {"a": 3.981, "b": 14.912, "c": 17.287}, "sites": [["K", "4d", 0.2071, 0.0685, 0.25], ["Nb", "4d", 0.2631, 0.7894, 0.25], ["Nb", "8e", 0.2584, 0.6482, 0.0669], ["Se", "8e", 0.4104, 0.0817, 0.6013], ["O", "4c", 0.6859, 0.25, 0], ["O", "4d", 0.1904, 0.2977, 0.25], ["O", "8e", 0.1916, 0.1419, 0.0675], ["O", "8e", 0.3037, 0.5669, 0.5289], ["O", "8e", 0.3071, 0.6039, 0.673], ["O", "8e", 0.3134, 0.7034, 0.168], ["O", "8e", 0.3204, 0.5259, 0.128]], "relaxed_in": "r²SCAN", "before_relaxation": {"source": "a calculated one from the Materials Project", "space_group": "Pbcm", "cell": {"a": 4.073, "b": 15.182, "c": 17.55}, "sites": [["K", "4d", 0.2006, 0.0671, 0.25], ["Nb", "4d", 0.2629, 0.7888, 0.25], ["Nb", "8e", 0.2579, 0.6483, 0.0667], ["Se", "8e", 0.4115, 0.0812, 0.6013], ["O", "4c", 0.6859, 0.25, 0], ["O", "4d", 0.1859, 0.2966, 0.25], ["O", "8e", 0.1878, 0.1425, 0.0672], ["O", "8e", 0.3025, 0.5675, 0.5289], ["O", "8e", 0.3095, 0.6043, 0.6732], ["O", "8e", 0.3131, 0.7036, 0.1677], ["O", "8e", 0.3273, 0.5266, 0.1278]]}}, "values": {"formation_energy_eV_per_atom": -2.193, "energy_above_hull_meV_per_atom": 0, "cohesive_energy_eV_per_atom": 5.49, "band_gap_eV": 2.86, "gap_is_direct": false, "least_direct_gap_eV": 2.94, "density_g_per_cm3": 4.32, "volume_Å3_per_atom": 14.25, "magnetic_order": "none", "dimensions_of_bonding": 3, "is_polar": false, "nearest_neighbours_Å": {"Se–O": 1.71, "Nb–O": 1.79, "K–O": 2.9}, "neighbours": {"K": "13 O at 2.90 to 3.42 Å", "Nb1 and Nb2": "6 O at 1.79 to 2.19 Å [NbO₆ octahedron, uneven bonds, angles 79 to 101°]", "Se": "3 O at 1.71 Å [SeO₃ trigonal pyramid]", "O1": "2 Nb at 1.92 Å (167° apart)", "O2 and O3": "2 Nb (1 at 1.79 to 1.81 and 1 at 2.18 to 2.19 Å) (173 to 174° apart) and 1 K at 3.34 to 3.42 Å", "O4": "1 Se at 1.71 Å and 1 Nb at 2.06 Å (Se–O–Nb 125°)", "O5": "1 Se at 1.71 Å, 1 Nb at 2.08 Å (Se–O–Nb 132°) and 1 K at 2.92 Å", "O6": "2 Nb at 1.92 and 1.94 Å (159° apart) and 2 K at 3.12 and 3.22 Å", "O7": "1 Se at 1.71 Å, 1 Nb at 2.12 Å (Se–O–Nb 134°) and 2 K at 2.90 and 3.04 Å"}, "shortest_distances_of_other_pairs_Å": {"K–Se": 3.73, "K–Nb": 3.79, "Nb–Nb": 3.8, "K–K": 3.98}, "lowest_mixture_of_other_formulas": [{"formula": "KNbO(SeO3)2", "space_group": "Cmc2_1", "share_of_atoms": 0.611, "formation_energy_eV_per_atom": -1.714, "structure_is_by_analogy": true}, {"formula": "Nb2O5", "space_group": "C2/c", "share_of_atoms": 0.389, "formation_energy_eV_per_atom": -2.889, "structure_is_from": "the Materials Project"}], "energy_above_that_mixture_meV_per_atom": -23}, "notes_on_the_results": {"notes": ["Through its 6 O, each Nb shares corners with 4 Nb (Nb–O–Nb 159 to 174°) and 2 Se. Through its 3 O, Se shares corners with 3 Nb. That count leaves out K.", "The relaxed crystal is itself among the listed phases, one from the Materials Project, and the Materials Project or the COD lists a sample in its space group.", "No moments survive from a start with parallel spins.", "The band gap is indirect, from the zone-boundary point k = (0.5, 0, 0) to the zone-boundary point k = (0, 0.5, 0). The least direct gap lies at the zone-boundary point k = (0.5, 0, 0). Here k is in the reciprocal axes of the conventional cell."]}, "run_times": {"relaxation_and_ground_state": ["The learned potential PET-MAD, first guess at the structure, which DFT may not use (72 atoms): 29 s on 4 vCPUs (AMD EPYC).", "r²SCAN single point, 2 runs (72 atoms): 34 s (10 k-points, spin-polarised) and 64 s (60 k-points) on 16 vCPUs (Intel Xeon).", "r²SCAN relaxation (72 atoms, 10 k-points, 7 steps): 31 s on 16 vCPUs (Intel Xeon).", "r²SCAN single point with band energies, 3 runs (72 atoms, 10 k-points): from 17 s (bands at 17 k-points) to 54 s (bands at 25 k-points) on 16 vCPUs, summing to 92 s.", "Together these used 61 vCPU-minutes."]}}